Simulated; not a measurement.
{"formula": "Cs3Rb2NaBr6", "space_group": "C2/m", "property": "Bader charges", "method": {"name": "r²SCAN+rVV10, with Bader's analysis of the density", "program": "our DFT code", "known_error": "In our tests on over 100 crystals, our DFT code's and VASP's mean charges of an element differed by 0.01 e in the median, and by about 0.3 e at most, in perchlorates, where our DFT code's match a calculation with all the electrons."}, "notes": ["A Bader charge is not an oxidation state: in a salt it's usually smaller, and in an alloy it also counts how the atoms share the space.", "Our own script averages the atoms' charges, and gives any maximum of the density on a bond between two like atoms of a non-metal or metalloid to those atoms.", "The remaining notes are on the crystal's structure and ground state.", "The gap of a halide in r²SCAN+rVV10 is typically 25 to 35% too narrow, by our tests."], "structure": {"cell": {"a": 8.39, "b": 14.461, "c": 8.504, "beta": 109.2}, "sites": [["Cs", "2a", 0, 0, 0], ["Cs", "4g", 0, 0.3252, 0], ["Rb", "4h", 0, 0.1645, 0.5], ["Na", "2d", 0, 0.5, 0.5], ["Br", "4i", 0.2663, 0, 0.7285], ["Br", "8j", 0.226, 0.3456, 0.7173]], "relaxed_in": "r²SCAN+rVV10", "starting_structure": "a calculated one from the Alexandria database"}, "values": {"mean_charges_e": {"Cs": 0.83, "Rb": 0.83, "Na": 0.89, "Br": -0.84}, "mean_basin_volumes_Å3": {"Cs": 40.3, "Rb": 29.3, "Na": 11.0, "Br": 47.9}}, "ground_state": {"method": "r²SCAN+rVV10", "program": "our DFT code", "energy_above_hull_meV_per_atom": 49, "magnetic_order": "none"}, "run_times": {"this_property": ["Our DFT code, r²SCAN+rVV10 single point with Bader charges (12 atoms, 84 k-points): 23 s on 16 vCPUs (Intel Xeon)."]}}